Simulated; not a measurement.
{"formula": "Rh2SnAs", "space_group": "P2_1/c", "property": "electric field gradients and quadrupole couplings", "method": {"name": "r²SCAN", "program": "dft", "known_error": "In our tests on 74 crystals, 83 quadrupole couplings of various elements lay typically 10% from the measured ones, and within 25% four times in five, though small ones can be far off."}, "notes": ["The gradients are for atoms at rest. Vzz is the tensor's principal value of largest size. A coupling is the size of eQVzz/h, for the isotope's tabulated quadrupole moment Q (Stone, IAEA, INDC(NDS)-0833, 2021). A site's number counts its element's sites in the structure's order.", "Spin–orbit coupling is left out, which can move the gradients at and beside Sn. In our tests it moved some heavy elements' by next to nothing, and Bi's in Bi₂Se₃ by over half."], "caution": "Some of these results are doubtful; see the notes after them.", "values": {"sites": {"Rh1": {"Vzz_1e21_V_per_m2": -1.27, "asymmetry": 0.52}, "Rh2": {"Vzz_1e21_V_per_m2": 3.58, "asymmetry": 0.91}, "Sn": {"Vzz_1e21_V_per_m2": 11.9, "asymmetry": 0.74}, "As": {"Vzz_1e21_V_per_m2": -9.13, "asymmetry": 0.2, "Vzz_axis": "at 28° to its shortest bond (to Rh)", "isotope": "75As", "quadrupole_coupling_size_MHz": 68.6, "highest_NQR_line_MHz": 34.5}}}, "structure": {"cell": {"a": 7.416, "b": 6.405, "c": 5.682, "beta": 90.16}, "sites": [["Rh", "4e", 0.1007, 0.2027, 0.4966], ["Rh", "4e", 0.3384, 0.7086, 0.0044], ["Sn", "4e", 0.3823, 0.1004, 0.2066], ["As", "4e", 0.1232, 0.5648, 0.3057]], "relaxed_in": "r²SCAN", "starting_structure": "a calculated one from the Alexandria database"}, "ground_state": {"method": "r²SCAN", "program": "dft", "energy_above_hull_meV_per_atom": 0, "magnetic_order": "none"}, "notes_on_the_results": {"notes": ["By Löwdin's projections, As's p orbital along the axis of Vzz holds 1.20 electrons, and the two across it 1.10 each on average. These counts move charge from anions to cations, so they compare only between sites with like neighbours, and to about 0.03 electron. In our tests an imbalance of under 0.2 electron followed the gradient poorly.", "At Rh1, Rh2 and Sn, a coarser mesh of k-points may change the gradient by up to a quarter, or by 0.04 × 10²¹ V/m² where it is small.", "Where the asymmetry is near 1, Vzz's sign and axis say little."]}, "run_times": {"this_property": ["r²SCAN single point with electric field gradients, 2 runs (16 atoms): 13 s (336 k-points) and 75 s (672 k-points) on 16 vCPUs.", "r²SCAN single point (16 atoms, 336 k-points): 42 s on 16 vCPUs (Intel Xeon).", "Together these used 35 vCPU-minutes."]}}